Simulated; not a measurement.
{"material": "Pm-3m Ti₃AlC(100) on I4/mmm Pt₂Si(100)", "family": "joints between two conductors", "design": {"substrate": "Pt2Si", "film": "Ti3AlC", "fit": 1}, "method": "One abrupt interface between two stoichiometric slabs in vacuum, at 0 K, with the film strained to the substrate. Indices are on the axes of each space group's standard setting. Each crystal was relaxed beforehand in r²SCAN+rVV10 in VASP. The learned potential PET-MAD ranked its faces and endings, and with D3 chose the arrangement, and but for magnetic metals and some other magnets set the film's thinning and inner displacements and each slab's far face, which DFT holds as they are. r²SCAN+rVV10 in our DFT code (PAW, 480 eV, dipole correction) relaxed up to 6 Å on each side of the interface, and the same atoms of each slab alone, for up to three pairs of endings. The values are those of the pair with the highest work of separation less the cost of its two cuts, which is the potential's less what the bare slabs gain in DFT.", "check_against_measurements": {"summary": "The works were compared with published values for 30 pairs. The 6 pairs of solid elements, whose values rest on estimated surface energies, were 0.27 J/m² off (root mean square), but the 24 of a metal on a carbide, nitride or boride, mostly measured as liquid drops and then raised by 28% (the median by which the solid metals' calculated surface energies exceed their liquids' measured surface tensions), were 1.3 J/m² too high on average, and their differences hardly beat predicting none (1.15 against 1.26 J/m²). The work functions of 41 faces, nearly all of elements, were 0.31 eV off, and 0.11 eV too low on average. Works between other compounds, and the distance, are unchecked. About a fifth of the library was added after this comparison: most of its magnets, ordered alloys and semimetals, every crystal of over 24 atoms, and those with Pr, Nd or a noble gas.", "properties": {"work of separation": {"bar": "missed, with an error in a change of 1.18 J/m², against a bar of 0.45 and 1.44 for predicting no change", "least_change_taken_as_resolved": "1.45 J/m²"}, "contact potential": {"bar": "missed, with an error in a change of 0.41 eV, against a bar of 0.30 and 0.82 for predicting no change", "least_change_taken_as_resolved": "0.45 eV"}}}, "warnings": ["Nothing tests how far the two crystals would react in time, or whether this interface could be grown. Other faces, endings or oxygen contents can give very different values."], "substrate": {"formula": "Pt2Si", "space_group": "I4/mmm", "lattice_lengths_A": [3.938, 3.938, 5.954], "face": "(100)", "cells_in_the_ending": 1, "outer_planes_before_relaxing": "Pt₂Si, Pt₂Si at 2.0 Å", "on_the_relaxed_bare_face": "each element's outermost atom lies at a depth of 0.0 Å for Si and 0.1 Å for Pt", "bare_work_function_eV": 5.33}, "film": {"formula": "Ti3AlC", "space_group": "Pm-3m", "lattice_lengths_A": [4.163, 4.163, 4.163], "face": "(100)", "cells_in_the_ending": 1, "outer_planes_before_relaxing": "TiAl, Ti₂C at 2.1 Å", "on_the_relaxed_bare_face": "each element's outermost atom lies at a depth of 0.0 Å for Ti, 0.1 Å for Al and 2.0 Å for C", "note": "The lattice lengths are the unstrained crystal's, and the bare levels the strained film's.", "bare_work_function_eV": 3.72}, "fit": "4 cells of Ti₃AlC(100) on 3 of Pt₂Si(100), with [011] along [001], in 70.3 Å² and 114 atoms; the film is strained by +1.1% and +0.3% in the plane and −0.3% along its normal", "values": {"work_of_separation_J_per_m2": 3.43, "shortest_distance_across_A": 2.42, "contact_potential_eV": -1.61}, "standard_errors": {"work_of_separation_J_per_m2": 0.01, "contact_potential_eV": 0.34, "shortest_distance_across_A": 0.16}, "definitions": {"work_of_separation_J_per_m2": "The energy to part the interface into two relaxed slabs, with the film still strained.", "shortest_distance_across_A": "The shortest distance between an atom of the substrate and one of the film.", "contact_potential_eV": "The film's work function less the substrate's, on the bare faces that join.", "standard_errors": "Rough allowances for tied endings, a field in a slab, charge in r²SCAN's bands or a semimetal's gap on the k-mesh. They aren't statistical, and leave out the method's own error."}, "search": ["the learned potential PET-MAD, with D3's dispersion, relaxed 32 placings of 2 pairs of endings, and has a work of separation of 3.71 J/m² for this one", "Pt₂Si ends, before relaxing and in one cell of its face, in Pt₂Si, Pt₂Si at 2.0 Å", "Ti₃AlC ends, before relaxing and in one cell of its face, in TiAl, Ti₂C at 2.1 Å"], "other_endings": ["in the same DFT with Ti₃AlC ending in Ti₂C, TiAl at 2.1 Å, which ranks 0.01 J/m² behind: contact potential −0.92 eV and work of separation 3.42 J/m², with a bare work function of 4.41 eV for Ti₃AlC and C–Pt nearest across (its joined cell's furthest atom, of Pt, moved 1.10 Å)", "another pair of endings ties with the first, in this ranking or in the potential's alone, so its values could have come first"], "bonding": "shortest distance across 2.42 Å (Ti–Si, the film's atom first); contacts within 1.17 times their covalent radii and 0.7 Å of both atoms' shortest: Ti–Si 4.3 per nm² at 2.42–2.85 Å, Al–Si 2.8 per nm² at 2.51–2.52 Å, Al–Pt 14.2 per nm² at 2.60–2.85 Å, Ti–Pt 14.2 per nm² at 2.61–3.01 Å", "structure": {"cell_A": [[0.0, 5.954, 0.0], [-11.814, 0.0, 0.0], [0.0, 0.0, 35.84]], "symbols": "Pt Pt Si Pt Pt Si Pt Pt Si Pt Pt Si Pt Pt Si Pt Pt Si Pt Pt Si Pt Pt Si Pt Pt Si Pt Pt Si Pt Pt Si Pt Pt Si Pt Pt Si Pt Pt Si Pt Pt Si Pt Pt Si Pt Pt Si Pt Pt Si Ti Ti C Ti Al Ti Ti C Ti Al Ti Ti C Ti Al Ti Ti C Ti Al Ti Ti C Ti Al Ti Ti C Ti Al Ti Ti C Ti Al Ti Ti C Ti Al Ti Ti C Ti Al Ti Ti C Ti Al Ti Ti C Ti Al Ti Ti C Ti Al", "substrate_atoms": 54, "positions_from_the_learned_potential_A": [[-7.88, 1.57, 6.88], [-7.88, 4.38, 6.88], [-5.91, 2.98, 6.8], [-5.91, 4.48, 8.82], [-5.91, 1.47, 8.82], [-7.88, 0.0, 8.7], [-7.88, 1.48, 10.76], [-7.88, 4.47, 10.76], [-5.91, 2.98, 10.75], [-5.92, 4.45, 12.72], [-5.92, 1.5, 12.71], [-7.85, 0.0, 12.74], [-7.84, 1.5, 14.71], [-7.84, 4.45, 14.71], [-5.92, 2.98, 14.84], [-5.75, 4.41, 16.93], [-5.79, 1.51, 16.9], [-7.95, 0.01, 16.58], [-3.94, 1.57, 6.88], [-3.94, 4.38, 6.88], [-1.97, 2.98, 6.8], [-1.97, 4.48, 8.82], [-1.97, 1.47, 8.82], [-3.94, 0.0, 8.7], [-3.94, 1.48, 10.76], [-3.94, 4.47, 10.76], [-1.97, 2.98, 10.75], [-1.95, 4.45, 12.71], [-1.96, 1.5, 12.71], [-3.94, 5.95, 12.69], [-3.94, 1.57, 14.58], [-3.93, 4.37, 14.58], [-1.95, 2.98, 14.83], [-2.08, 4.43, 16.91], [-2.1, 1.53, 16.92], [-3.93, 5.95, 16.22], [-0.0, 1.57, 6.88], [-0.0, 4.38, 6.88], [-9.85, 2.98, 6.8], [-9.85, 4.48, 8.82], [-9.85, 1.47, 8.82], [-11.81, 0.0, 8.7], [-11.81, 1.48, 10.76], [-0.0, 4.47, 10.76], [-9.84, 2.98, 10.75], [-9.84, 4.49, 12.72], [-9.84, 1.47, 12.72], [-0.03, 0.0, 12.74], [-0.04, 1.5, 14.71], [-0.03, 4.45, 14.7], [-9.84, 2.98, 14.61], [-9.85, 4.36, 16.67], [-9.86, 1.59, 16.67], [-11.74, 5.95, 16.57], [-11.31, 1.48, 28.75], [-2.45, 1.48, 28.75], [-0.97, 2.97, 29.04], [-0.97, 2.97, 26.84], [-0.97, 5.95, 26.87], [-11.31, 1.48, 24.78], [-2.45, 1.48, 24.78], [-0.97, 2.97, 24.79], [-1.04, 2.97, 22.71], [-1.0, 5.95, 22.73], [-11.31, 1.49, 20.79], [-2.47, 1.5, 20.62], [-0.98, 2.97, 20.59], [-0.59, 2.97, 18.53], [-0.99, 5.95, 18.84], [-5.4, 1.48, 28.75], [-8.35, 1.48, 28.75], [-6.88, 2.97, 29.04], [-6.88, 2.97, 26.84], [-6.88, 5.95, 26.87], [-5.4, 1.48, 24.78], [-8.36, 1.48, 24.78], [-6.88, 2.97, 24.79], [-6.81, 2.97, 22.71], [-6.85, 5.95, 22.73], [-5.38, 1.5, 20.62], [-8.35, 1.49, 20.8], [-6.87, 2.97, 20.59], [-7.26, 2.97, 18.54], [-6.88, 5.94, 18.83], [-2.45, 4.45, 28.75], [-5.4, 4.46, 28.75], [-3.92, 5.95, 29.04], [-3.93, 5.94, 26.84], [-3.92, 2.97, 26.87], [-2.45, 4.46, 24.78], [-5.4, 4.45, 24.78], [-3.93, 5.94, 24.79], [-3.92, 5.94, 22.74], [-3.92, 2.97, 22.7], [-2.47, 4.44, 20.62], [-5.38, 4.44, 20.62], [-3.93, 5.94, 20.69], [-3.93, 5.95, 18.67], [-3.93, 2.97, 18.3], [-8.35, 4.45, 28.75], [-11.31, 4.46, 28.75], [-9.83, 5.95, 29.04], [-9.83, 5.94, 26.84], [-9.83, 2.97, 26.87], [-8.36, 4.46, 24.78], [-11.31, 4.45, 24.78], [-9.83, 5.94, 24.79], [-9.83, 5.94, 22.78], [-9.83, 2.97, 22.77], [-8.35, 4.45, 20.79], [-11.31, 4.44, 20.79], [-9.83, 5.95, 20.75], [-9.81, 5.95, 18.73], [-9.83, 2.97, 18.85]], "relaxed_positions_A": [[-7.88, 1.57, 6.88], [-7.88, 4.38, 6.88], [-5.91, 2.98, 6.8], [-5.91, 4.48, 8.82], [-5.91, 1.47, 8.82], [-7.88, 0.0, 8.7], [-7.88, 1.48, 10.76], [-7.88, 4.47, 10.76], [-5.91, 2.98, 10.75], [-5.92, 4.45, 12.73], [-5.92, 1.51, 12.72], [-7.85, -0.0, 12.75], [-7.84, 1.51, 14.72], [-7.82, 4.46, 14.74], [-5.91, 2.98, 14.84], [-5.73, 4.4, 16.96], [-5.84, 1.47, 16.88], [-8.0, 0.02, 16.6], [-3.94, 1.57, 6.88], [-3.94, 4.38, 6.88], [-1.97, 2.98, 6.8], [-1.97, 4.48, 8.82], [-1.97, 1.47, 8.82], [-3.94, 0.0, 8.7], [-3.94, 1.48, 10.76], [-3.94, 4.47, 10.76], [-1.97, 2.98, 10.75], [-1.96, 4.45, 12.72], [-1.96, 1.51, 12.72], [-3.94, 5.95, 12.69], [-3.94, 1.56, 14.6], [-3.93, 4.39, 14.6], [-1.97, 2.97, 14.82], [-2.02, 4.48, 16.88], [-2.1, 1.53, 16.92], [-3.93, 5.96, 16.25], [-0.0, 1.57, 6.88], [-0.0, 4.38, 6.88], [-9.85, 2.98, 6.8], [-9.85, 4.48, 8.82], [-9.85, 1.47, 8.82], [-11.81, 0.0, 8.7], [-11.81, 1.48, 10.76], [-0.0, 4.47, 10.76], [-9.84, 2.98, 10.75], [-9.84, 4.49, 12.73], [-9.84, 1.47, 12.73], [-0.02, 0.0, 12.74], [-0.05, 1.5, 14.72], [-0.04, 4.45, 14.71], [-9.84, 2.98, 14.61], [-9.85, 4.34, 16.66], [-9.87, 1.62, 16.67], [-11.7, 5.94, 16.59], [-11.31, 1.48, 28.79], [-2.45, 1.48, 28.79], [-0.97, 2.97, 29.07], [-0.98, 2.97, 26.88], [-0.98, 5.95, 26.91], [-11.31, 1.48, 24.82], [-2.45, 1.48, 24.82], [-0.98, 2.97, 24.83], [-1.03, 2.97, 22.73], [-1.0, 5.95, 22.77], [-11.32, 1.49, 20.79], [-2.48, 1.51, 20.63], [-0.99, 2.97, 20.61], [-0.61, 2.98, 18.53], [-0.99, 5.96, 18.85], [-5.4, 1.48, 28.79], [-8.36, 1.48, 28.79], [-6.88, 2.97, 29.07], [-6.88, 2.97, 26.88], [-6.88, 5.95, 26.91], [-5.41, 1.48, 24.82], [-8.36, 1.48, 24.82], [-6.88, 2.97, 24.83], [-6.83, 2.97, 22.73], [-6.86, 5.94, 22.77], [-5.4, 1.49, 20.64], [-8.36, 1.5, 20.8], [-6.87, 2.97, 20.61], [-7.25, 2.95, 18.54], [-6.88, 5.93, 18.84], [-2.45, 4.46, 28.79], [-5.41, 4.46, 28.79], [-3.93, 5.95, 29.07], [-3.93, 5.95, 26.88], [-3.93, 2.97, 26.91], [-2.45, 4.46, 24.82], [-5.41, 4.46, 24.82], [-3.93, 5.95, 24.83], [-3.93, 5.95, 22.75], [-3.93, 2.97, 22.75], [-2.46, 4.45, 20.64], [-5.38, 4.42, 20.62], [-3.93, 5.95, 20.7], [-3.92, 5.95, 18.68], [-3.92, 2.97, 18.36], [-8.36, 4.46, 28.79], [-11.31, 4.46, 28.79], [-9.83, 5.95, 29.07], [-9.84, 5.95, 26.88], [-9.84, 2.97, 26.91], [-8.36, 4.46, 24.82], [-11.31, 4.46, 24.82], [-9.84, 5.95, 24.83], [-9.84, 5.95, 22.8], [-9.84, 2.97, 22.8], [-8.35, 4.45, 20.8], [-11.32, 4.44, 20.79], [-9.84, 5.95, 20.77], [-9.81, 5.95, 18.72], [-9.84, 2.97, 18.88]], "largest_force_eV_per_A": 0.045}, "run_times": ["structure search with the learned potential PET-MAD and D3 (114 atoms): 204 s on 16 vCPUs (AMD EPYC).", "r²SCAN+rVV10 relaxation of a slab in our DFT code, 5 runs (54 to 114 atoms): 62 to 426 s each on 16 vCPUs (AMD EPYC, Intel Xeon).", "r²SCAN+rVV10 single point of a slab in our DFT code, 5 runs (54 to 114 atoms): 33 to 261 s each on 16 vCPUs (AMD EPYC, Intel Xeon)."]}